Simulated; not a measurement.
{"formula": "MnSe2", "space_group": "P-3m1", "property": "band gap", "method": {"name": "HSE06, without phonons or spin–orbit coupling", "program": "dft", "known_error": "In our tests HSE06 left no gap in two magnets that are measured to have one of about 1 eV or more."}, "notes": ["The calculation keeps the crystal's symmetry, so it could miss a gap that needs orbitals or charges to order, or atoms to pair.", "The remaining notes are on the crystal's structure and ground state.", "Without a U, r²SCAN+rVV10 can turn an insulating sulfide or selenide with moments into a metal, as r²SCAN did GaV₄S₈ in our tests, though most such metals had no gap in HSE06 either.", "r²SCAN+rVV10 can give a metal moments that are too large, or that the real one lacks, and can choose the wrong order.", "r²SCAN's large moments on Mn made several metals' volumes over 5% too large in our tests."], "values": {"band_gap_eV": 0.0}, "structure": {"cell": {"a": 3.577, "c": 5.638}, "sites": [["Mn", "1a", 0, 0, 0], ["Se", "2d", "1/3", "2/3", 0.2456]], "relaxed_in": "r²SCAN+rVV10", "starting_structure": "a calculated one from the Open Quantum Materials Database"}, "ground_state": {"method": "r²SCAN+rVV10", "program": "dft", "energy_above_hull_meV_per_atom": 0, "band_gap_eV": 0.0, "magnetic_order": "ferromagnetic"}, "notes_on_the_results": {"notes": ["It isn't counted as a half-metal in HSE06: the minority spin has a gap of 1.49 eV, but the Fermi level lies at or beyond its lower edge."]}, "run_times": {"this_property": ["HSE06 single point with band energies, 2 runs (3 atoms, 288 k-points, bands at 2 k-points, spin-polarised): 22 to 24 s each on 16 vCPUs (AMD EPYC).", "PBEsol+U single point, 6 runs (3 atoms, 48 k-points, spin-polarised): 4 to 5 s each on 4 vCPUs, summing to 27 s.", "PBEsol+U search for the lowest filling of the orbitals (3 atoms, 48 k-points, spin-polarised, light settings): 2 s on 4 vCPUs (AMD EPYC).", "Together these used 14 vCPU-minutes."]}}